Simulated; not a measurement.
{"formula": "Sr2ZnBr6", "space_group": "P2_1/c", "property": "spin–orbit splittings at the band edges", "method": {"name": "r²SCAN with spin–orbit coupling", "program": "dft", "known_error": "In our tests on 11 semiconductors with no atom heavier than tellurium, r²SCAN's split-off energies were typically 5% under the measured ones (in Carrier and Wei, arXiv:cond-mat/0403409), while its gaps are usually too narrow, and its spin splittings have had only one test against measurement (Sakano et al., arXiv:1205.3005)."}, "notes": ["The bands, and so the gap, were made self-consistent with spin–orbit coupling, with no atom moved.", "The crystal has an inversion, which with time reversal keeps every level twofold, so no band's spins are split.", "Coordinates of k are in the reciprocal axes of the conventional cell.", "The remaining notes are on the crystal's structure and ground state.", "The gap of a halide in r²SCAN+rVV10 is typically 25 to 35% too narrow, by our tests."], "values": {"r²SCAN_gap_without_the_coupling_eV": 4.21, "r²SCAN_gap_with_the_coupling_eV": 4.17, "valence_top_at": "near k = (0.04, 0, −0.04)", "conduction_bottom_at": "Γ", "valence_spin_splitting_meV": 0, "valence_spin_splitting_coefficient_α_eV_Å": 0, "conduction_spin_splitting_meV": 0, "conduction_spin_splitting_coefficient_α_eV_Å": 0}, "structure": {"cell": {"a": 6.813, "b": 7.847, "c": 11.753, "beta": 124.24}, "sites": [["Sr", "4e", 0.287, 0.1101, 0.7462], ["Zn", "2a", 0, 0, 0], ["Br", "4e", 0.1375, 0.0233, 0.2495], ["Br", "4e", 0.2174, 0.694, 0.0538], ["Br", "4e", 0.3774, 0.1692, 0.0546]], "relaxed_in": "r²SCAN+rVV10", "starting_structure": "a calculated one from the Alexandria database"}, "ground_state": {"method": "r²SCAN+rVV10", "program": "dft", "energy_above_hull_meV_per_atom": 15, "magnetic_order": "none"}, "notes_on_the_results": {"notes": ["Without the coupling, neither edge is a threefold level that lies clear of the other bands, so no split-off energy is given."]}, "run_times": {"this_property": ["r²SCAN single point (18 atoms, 24 k-points): 15 s on 4 vCPUs (Intel Xeon).", "r²SCAN single point (18 atoms, 72 k-points): 10 s on 16 vCPUs (Intel Xeon).", "r²SCAN single point with band energies (18 atoms, 24 k-points, bands at 69 k-points): 19 s on 16 vCPUs (Intel Xeon).", "r²SCAN single point with band energies (18 atoms, 24 k-points, bands at 5 k-points): 20 s on 4 vCPUs (Intel Xeon).", "r²SCAN+SOC single point with band energies (18 atoms, 24 k-points, with a search for the band edges over many further k-points): 33 s on 16 vCPUs (Intel Xeon).", "Together these used 19 vCPU-minutes."]}}